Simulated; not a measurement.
{"formula": "FeThI", "space_group": "P-3m1", "property": "magnetic ground state among collinear orders", "method": {"name": "r²SCAN+rVV10", "program": "dft", "known_error": "On oxides and halides that come out as metals without a U in our tests, it told rightly whether a magnet has a net moment or is an antiferromagnet in 25 of 44, and gave moments to 32 of 38 that have no magnetic order. Its competing phases and elements may have used any of our builds. Put on one zero, their energies agreed within 0.13 meV per atom in nine of ten, but about one magnetic run in fifty ended in another state."}, "notes": ["The moments are spins alone, and a site's is that within a sphere whose radius is about 0.4 of its atom's shortest bond.", "The values with spin–orbit coupling rest on a further run, with no atom moved and the spins started along c. All the others leave it out.", "The polarisation is averaged over about 0.1 eV.", "Moments that are too large can reverse the polarisation's sign, as they do in iron.", "In our tests, without rVV10, r²SCAN made most magnetic metals' net moments too large, a few by over half. A weak moment can be several times too large, and even a large one may not be real.", "Without a U, r²SCAN+rVV10 can turn an insulating oxide or halide with moments into a metal."], "caution": "Some of these results are doubtful; see the notes after them.", "structure": {"cell": {"a": 4.141, "c": 11.723}, "sites": [["Fe", "2d", "1/3", "2/3", 0.0136], ["Th", "2c", 0, 0, 0.1578], ["I", "2d", "1/3", "2/3", 0.6456]], "relaxed_in": "r²SCAN+rVV10", "starting_structure": "a calculated one from the Alexandria database"}, "values": {"magnetic_order": "ferromagnetic", "kind_of_order_is_decided_in_this_method": false, "net_moment_μB_per_formula_unit": 1.11, "magnetisation_T": 0.15, "site_moments_μB": {"Fe": 2.28, "Th": -0.36}, "spin_polarisation_at_fermi_level_percent": 5, "with_spin_orbit": {"sizes_of_spin_moments_μB": {"Fe": 2.27, "Th": 0.34}, "net_spin_moment_μB_per_formula_unit": 1.15}, "without_it_on_the_same_k_points": {"sizes_of_spin_moments_μB": {"Fe": 2.27, "Th": 0.36}, "net_spin_moment_μB_per_formula_unit": 1.09}, "list_of_orders": [{"order": "parallel spins", "energy_meV_per_magnetic_atom": 0}, {"order": "spins opposed in none of the Fe–Fe pairs at 2.41 Å, none at 4.79 Å and all at 11.66 Å", "energy_meV_per_magnetic_atom": 0.2}, {"order": "spins opposed in 1/3 of the Fe–Fe pairs at 2.41 Å, all at 4.79 Å and 2/3 at 11.66 Å", "energy_meV_per_magnetic_atom": 78}, {"order": "spins opposed in 1/3 of the Fe–Fe pairs at 2.41 Å, all at 4.79 Å and 1/3 at 11.66 Å", "energy_meV_per_magnetic_atom": 78}, {"order": "spins opposed in all of the Fe–Fe pairs at 2.41 Å, all at 4.79 Å and none at 11.66 Å (1.2 μB on Fe)", "energy_meV_per_magnetic_atom": 470}]}, "ground_state": {"method": "r²SCAN+rVV10", "program": "dft", "energy_above_hull_meV_per_atom": 0}, "notes_on_the_results": {"notes": ["By their coarse meshes of k-points, the list's energies can be several meV off.", "The magnetic order is undecided, since the lowest states are too close to rank with confidence. The values are for one of them. The opposed moments on Th are too small to count in the order's name, and over 0.5 μB they would make it ferrimagnetic.", "This is the lowest state found from 15 collinear starts. The list's distances and energies, per Fe, are from rougher runs with fewer k-points, on the structure relaxed from parallel spins. The list leaves out further states, from +102 up."]}}